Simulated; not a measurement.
{"molecule": "InCl2(AsH3)", "what": "The cross section and rate for the ionisation of (arsine)dichloroindium by electrons, with its polarisability, in the gas", "formula": "H3AsCl2In", "ligands": {"AsH3": "arsine"}, "about": "Each species is calculated as one molecule in vacuum, in its lowest form found. Molecules are chosen to fill series, and some have never been made.", "series": ["The ions of MCl2(AsH3), in the gas", "The ions of In(AsH3)X2, in the gas", "The ions of InCl2L (L neutral), in the gas", "The ions of InClₙ(AsH3), in the gas"], "method": {"structure": "The lowest form found of the neutral, a doublet, from starts that the learned potential OrbMol-v2 proposed. It was relaxed in ωB97X-D3(BJ), in PySCF.", "cross_section": "The binary-encounter-Bethe (BEB) model of Kim and Rudd (Phys. Rev. A 50, 3954), a formula with no fitted constant, on the binding and kinetic energies of Hartree–Fock orbitals from PySCF 2.15.1. Those are in def2-TZVP. The level with the largest share (97%) of the orbital that ωB97X-D3(BJ)'s ion lacks is moved to ωB97M-V's vertical ionisation energy, as is any that lies above that, and the others keep Hartree–Fock's energies, which are often too deep. The rates depend strongly on those levels, so they're rougher than the peak. It's the total over all the ions that a collision gives, but leaves out excitation followed by autoionisation. Orbitals of like energies are listed together. Atoms beyond Ne have that basis uncontracted, and SBKJC core potentials, after Huo and Kim (Chem. Phys. Lett. 319, 576). Ionisation from those cores is left out.", "on_G₀W₀'s_levels": "The same sum, on ωB97X-D3(BJ)'s orbitals in that basis, with their binding energies from PySCF's G₀W₀ (density-fitted, by analytic continuation), and with no level moved. Each estimates a band of the photoelectron spectrum, without spin–orbit coupling, though beyond about 20 eV a real band often breaks up into satellites. Levels that DFT puts deeper than 40 eV only keep DFT's energies, and are marked so. A level's make-up is Löwdin's, in the free atoms' orbitals. Each spin has levels of its own, which only roughly stand for the ion's multiplets.", "dipole_and_polarisability": "ωB97M-V without its VV10 term, in PySCF, with all electrons in x2c-TZVPPall and diffuse functions. The polarisability is the electronic part alone, from the dipole in small static fields."}, "checks_against_measurements": ["On 13 measured peak cross sections of main-group molecules (etchants, CO2 and halides of Si, Ga, Ge and Sn), BEB on Hartree–Fock's levels is off by a mean of 1.54 Å² (20.6%), and it misses the limits that were set beforehand (20% in values, 50% in their differences, and 85% of those with the right sign). Its mean signed error is -9.8%, and its largest is 3.71 Å². Its differences between related molecules are 38% off, and 10 of the 11 that are clearly not zero have the right sign. On those 13, BEB on G₀W₀'s levels is off by 22.7%, and misses the limits too. On 7 more (alcohols, oxides of nitrogen and C2H2), which are too few to judge, the two are off by 12.5% and 20.6%, or 16.1% and 19.5% with a rough value for SiMe4.", "The rates, and the cross sections away from the peak, aren't checked.", "On 240 measured photoelectron bands up to 20 eV, of 50 small closed-shell molecules with no metal (matched in order), G₀W₀ is off by a mean of 0.24 eV (1.6%) and at most 1.0 eV, which passes the limit of 3% that was set beforehand. On 58 measured first bands of closed shells, many with heavy atoms, G₀W₀ is off by a mean of 0.15 eV (1.3%) and at most 0.5 eV, which passes the limit of 3% that was set beforehand. Radicals' aren't checked.", "On 16 measured polarisabilities (of hydrides, halides, three metallocenes and OsO4), ωB97M-V is off by a mean of 0.31 Å³ (3.6%), which passes the limit of 6% that was set beforehand, as do its trends. It had no case like this one, so this counts as unchecked."], "vertical_ionisation_energy_eV": {"ωB97M-V": 8.15, "PBE0-D3(BJ)": 8.1, "r²SCAN-D4": 8.14, "B2GP-PLYP-D3(BJ)": 8.12, "CCSD(T)": 8.13}, "Hartree–Fock_orbitals_[binding_eV,kinetic_eV,electrons]": [[8.6, 20.2, 1, "moved to the ionisation energy"], [11.3, 22.1, 2], [11.7, 23.7, 3], [11.9, 22.8, 2], [12.2, 21.8, 1], [12.3, 24.4, 1], [12.6, 19.7, 2], [12.9, 24.5, 1], [14.7, 18.0, 1], [15.2, 15.2, 4], [15.6, 17.7, 1], [24.5, 11.2, 2], [27.5, 53.4, 3], [27.9, 55.3, 1], [28.8, 122.2, 6], [29.6, 82.9, 4], [98.3, 89.6, 6], [145.5, 59.7, 2]], "BEB_cross_section_Å²": {"10 eV": 0.267, "12 eV": 0.69, "15 eV": 2.76, "20 eV": 6.57, "30 eV": 11.1, "50 eV": 14.6, "70 eV": 15.1, "100 eV": 14.4, "200 eV": 11.2, "500 eV": 6.54, "1000 eV": 3.97}, "its_peak": {"eV": 67, "Å²": 15.1}, "BEB_rate_coefficient_for_Maxwellian_electrons_m³_per_s": {"kT = 2 eV": {"value": 5.1e-16, "with_the_methods'_highest_and_lowest_ionisation_energies": [5.1e-16, 5.2e-16]}, "kT = 3 eV": {"value": 3.8e-15, "with_the_methods'_highest_and_lowest_ionisation_energies": [3.8e-15, 3.9e-15]}, "kT = 5 eV": {"value": 2.3e-14, "with_the_methods'_highest_and_lowest_ionisation_energies": [2.3e-14, 2.4e-14]}, "kT = 10 eV": {"value": 1.1e-13, "with_the_methods'_highest_and_lowest_ionisation_energies": [1.1e-13, 1.1e-13]}}, "on_G₀W₀'s_levels": {"G₀W₀_levels_[binding_eV,kinetic_eV,electrons,make-up]": [[8.3, 22.2, 1, "38% In 5s, 28% Cl 3p"], [10.6, 23.1, 2, "70% Cl 3p, 20% As 4p"], [10.9, 24.1, 3, "99% Cl 3p"], [11.1, 23.1, 2, "95% Cl 3p"], [11.3, 22.1, 1, "90% Cl 3p"], [11.5, 24.9, 1, "89% Cl 3p"], [11.9, 20.2, 2, "56% Cl 3p, 24% As 4p"], [12.0, 24.1, 1, "83% Cl 3p"], [14.1, 17.3, 1, "30% As 4p, 24% Cl 3p"], [14.5, 15.3, 3, "50% H 1s, 45% As 4p"], [14.5, 16.4, 1, "36% As 4p, 30% H 1s"], [14.6, 18.2, 1, "35% Cl 3p, 32% In 5s"], [22.1, 14.7, 2, "57% As 4s, 31% H 1s"], [23.5, 72.1, 3, "50% In 4d, 43% Cl 3s"], [23.9, 77.2, 1, "56% In 4d, 34% Cl 3s"], [25.0, 58.6, 2, "48% Cl 3s, 44% In 4d"], [25.0, 119.8, 6, "98% In 4d"], [25.2, 63.8, 2, "50% In 4d, 44% Cl 3s"], [85.8, 89.9, 6, "100% In 4p", "DFT's"], [128.9, 60.5, 2, "100% In 4s", "DFT's"]], "BEB_cross_section_Å²": {"10 eV": 0.219, "12 eV": 1.05, "15 eV": 3.61, "20 eV": 7.77, "30 eV": 12.8, "50 eV": 16.5, "70 eV": 16.9, "100 eV": 16.0, "200 eV": 12.4, "500 eV": 7.2, "1000 eV": 4.36}, "its_peak": {"eV": 65, "Å²": 16.9}, "BEB_rate_coefficient_for_Maxwellian_electrons_m³_per_s": {"kT = 2 eV": 6.2e-16, "kT = 3 eV": 4.7e-15, "kT = 5 eV": 2.8e-14, "kT = 10 eV": 1.3e-13}, "agreement": "Its first level, at 8.31 eV, is 2% above ωB97M-V's vertical ionisation energy. Its peak is 12% above that on Hartree–Fock's levels, and its rate at kT = 3 eV is 23% above theirs."}, "in_ωB97M-V": {"dipole_moment_D": 4.85, "mean_polarisability_Å³": 16.0}, "atoms_in_ωB97X-D3(BJ)_Å": "In 0.000 0.000 0.000; Cl 0.236 -1.426 1.878; Cl 0.353 2.292 0.492; As 2.742 -0.243 -0.467; H 3.504 0.173 0.756; H 3.466 0.594 -1.483; H 3.425 -1.555 -0.728", "run_times": ["ωB97X-D3(BJ) relaxations of a neutral species, with its vibrations, and its single points in four functionals and with spin–orbit coupling, and its ions at that structure, its Hartree–Fock orbitals and its dipole in small fields, in PySCF (7 atoms): 792 s on 4 vCPUs (AMD EPYC).", "ωB97X-D3(BJ) single points of a neutral and its cation, with the neutral's Hartree–Fock orbitals and G0W0 levels, in PySCF (7 atoms): 217 s on 4 vCPUs (AMD EPYC)."]}